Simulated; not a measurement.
{"step": "CH2NH* → CH2* + NH*", "face": "HfN(100)", "about": "Part of a network of reactions for the thermal atomic layer deposition of HfN on itself. The slab was cut from the crystal at rev-vdW-DF2's lattice (a = 4.529 Å), and is 6.9 Å thick, with its lowest 50% of atoms held and Hf and N outermost. In rev-vdW-DF2 it had the lowest surface energy of 6 endings with the film's own formula, of 6 low-index faces that aren't polar, each in its smallest cell. In rev-vdW-DF2's tests of this slab with Cl, CO and an adatom, a finer k-mesh than the energies' moved an energy of adsorption by up to 0.02 eV (1.1%), a wider cell (where the site was the same) by 0.01 eV (0.6%), and more held layers by 0.07 eV (3.0%), where the percentages are of those energies' mean size. Its low work function can bring the program's warning of density in the vacuum, but 7.5 Å more vacuum moved the energies of NH₃, NH₂ and Br by at most 0.001 eV (0.1% of their binding). Vibrations are taken on a rigid slab, so by the reduced mass the stretch of a bond to one of its N, other than H's, can be a quarter or more too low.", "method": "Plane-wave PAW DFT in our DFT code. rev-vdW-DF2 made the structures and vibrations, from starts that learned potentials proposed, and r²SCAN+rVV10, optB88-vdW and RPBE are single points on those structures. optB88-vdW is close kin to rev-vdW-DF2, so their agreement shows little, and RPBE has no dispersion, so it binds large fragments too weakly. A star marks what is adsorbed. Each fragment is alone in its cell on a clean face, where a film that grows is crowded and rough. Energies are electronic, with no zero-point energy unless they say so. The slab is Hf40N40, with its lowest 40 atoms held, in a cell of 1.03 nm² by 22.5 Å, with a dipole correction. Its k-mesh is 2×2 shifted for structures and 3×3 for energies, which are extrapolated from a Gaussian smearing of 0.2 eV. Each energy had a search for lower electronic states. rev-vdW-DF2's also tested for a magnet, and the other methods have spin only where it found one. Wavenumbers are with the slab held still, so by the reduced mass the stretch of a bond to one of its atoms is too low, by up to about half where that atom is much the lighter. Reactants and products are each at their lowest found, and apart, from runs that aren't among those timed here. Free molecules and solids were relaxed in rev-vdW-DF2 too, in cells and meshes of their own, and each method has one cutoff for them and the slab. Atoms count as bonded within 1.22 times the sum of their covalent radii plus 0.1 Å, and hollows of different stacking aren't told apart.", "search": "The learned potential PET-MAD began 18 scans and 40 guesses with the bonds half made, and refined the lowest, which it also tried at 24 other places. Another learned potential climbed from 32 copies of the lowest tops. DFT tried 2 of the lowest paths, and a lower one may exist. Moves between sites and conformers are taken to be faster than the step. One calculator jumped between all these structures, which is the likely cause of any warning on its trajectory's energy.", "known_errors": ["Against 15 barriers of small molecules on Ru, Rh, Ir and NiAl, derived from measurements (three are those of functionals that match molecular beams, one of them RPBE), the mean absolute error was 0.41 eV (46% of the mean size) in rev-vdW-DF2, 0.50 (55%) in r²SCAN+rVV10, 0.35 (39%) in optB88-vdW and 0.16 (18%) in RPBE. On average rev-vdW-DF2 put the 7 from the gas 0.56 eV (77%) too low, the 5 splittings on the surface 0.29 eV (31%) too low and the 3 recombinations 0.28 eV (22%) too high. In rev-vdW-DF2, 29 differences between them of over 0.2 eV (0.87 on average) were 58% off, and 86% had the right sign. So rev-vdW-DF2 missed our pass mark (0.2 eV and 25%, with differences under 50% off and 85% right in sign). RPBE met it. Trends between faces are barely tested. No measured case had a halogen, a precursor or a large ligand, or was on Mo or a silicide.", "A random 162 steps were searched again on PET-MAD alone, about three times as hard and from another seed. In rev-vdW-DF2 its top was over 0.1 eV lower (about 14% of a typical barrier) in 24, and that much higher in 11. Only 10 of the lower ones were converged saddles that lead to the products, and those were at most 0.5 eV lower.", "As a test of the program alone, VASP made r²SCAN+rVV10 single points on the same structures for 1099 steps of smaller fragments without spin. Its barriers differed from our DFT code's by a mean 0.004 eV (0.6% of their mean size), and by at most 0.03."], "outcome": "The top is a saddle that was converged on DFT's forces, with a negative curvature along its mode. DFT relaxations from its two sides gave the structures before and after it. Those could stop at 0.05 eV/Å, so either may be a shelf and no true minimum.", "top_above_the_reactants_eV": {"rev-vdW-DF2": 1.33, "r²SCAN+rVV10": 1.33, "optB88-vdW": 1.22, "RPBE": 1.24, "range": "0.11 eV, 9% of their mean size (0.11 eV without RPBE)"}, "top_above_the_free_molecule_eV": {"rev-vdW-DF2": -0.65, "r²SCAN+rVV10": -1.12, "optB88-vdW": -0.92, "RPBE": -0.21, "range": "0.91 eV, 126% of their mean size (0.47 eV without RPBE)", "signs": "agree"}, "reaction_energy_eV": {"rev-vdW-DF2": 0.54, "r²SCAN+rVV10": 0.27, "optB88-vdW": 0.39, "RPBE": 0.37, "range": "0.27 eV, 69% of their mean size (0.27 eV without RPBE)", "signs": "agree"}, "rates": {"about": "By transition-state theory, at kT/h over the highest in free energy of the top and the two sides, with no tunnelling, diffusion or count of equivalent paths. Where two fragments meet, a constant is per site, and is to be multiplied by both coverages. The adsorbate's atoms vibrate harmonically on a rigid slab, with imaginary modes and those under 50 cm⁻¹ raised to that, which understates the entropy of what is loosely bound.", "°C": [200, 300, 400], "forward": {"rev-vdW-DF2_zero_point_change_to_the_top_eV": -0.08, "rev-vdW-DF2_prefactor_over_the_top_at_300_°C_per_s": "1.2e+13", "log10_rate_constant_per_s": {"rev-vdW-DF2": [-0.3, 2.1, 3.8], "r²SCAN+rVV10": [-0.4, 2.1, 3.8], "optB88-vdW": [0.8, 3.0, 4.6], "RPBE": [0.6, 2.8, 4.4], "range": [1.2, 0.9, 0.8], "range_without_RPBE": [1.2, 0.9, 0.8]}}, "backward": {"rev-vdW-DF2_zero_point_change_to_the_top_eV": 0.01, "rev-vdW-DF2_prefactor_over_the_top_at_300_°C_per_s": "5.7e+12", "log10_rate_constant_per_s": {"rev-vdW-DF2": [4.2, 5.7, 6.8], "r²SCAN+rVV10": [1.4, 3.4, 4.8], "optB88-vdW": [3.8, 5.4, 6.5], "RPBE": [3.3, 5.0, 6.1], "range": [2.8, 2.3, 2.0], "range_without_RPBE": [2.8, 2.3, 2.0]}}, "from_the_gas": {"about": "Of an ideal gas that is trapped at every collision, and then either leaves or takes this step, on 15 sites a nm².", "collisions_per_site_and_s_at_10_Pa": [15000.0, 14000.0, 13000.0], "log10_chance_per_collision": {"rev-vdW-DF2": [0.0, 0.0, 0.0], "r²SCAN+rVV10": [0.0, 0.0, 0.0], "optB88-vdW": [0.0, 0.0, 0.0], "RPBE": [-1.3, -1.6, -1.8], "range": [1.3, 1.6, 1.8], "range_without_RPBE": [0.0, 0.0, 0.0]}}}, "in_rev-vdW-DF2": {"apart": {"CH2NH*": "C to 1 Hf; N to 1 Hf", "CH2*": "C to 2 Hf", "NH*": "N to 1 Hf"}, "along_the_path": {"before": {"eV_against_the_top_on_the_structures_mesh": -1.29, "parting_C1–N4_Å": 1.48, "bonded": "C to 1 Hf; N to 1 Hf"}, "top": {"eV_against_the_top_on_the_structures_mesh": 0.0, "parting_C1–N4_Å": 2.35, "bonded": "C to 2 Hf; N to 1 Hf"}, "after": {"eV_against_the_top_on_the_structures_mesh": -0.8, "parting_C1–N4_Å": 3.49, "bonded": "C to 2 Hf; N to 2 Hf"}}, "at_the_top": {"bonds_to_the_slab_Å": {"C1–Hf(s)": [2.22, 2.71], "N4–Hf(s)": [1.89]}, "own_bonds_Å": {"C1–H2": 1.1, "C1–H3": 1.1, "N4–H5": 1.02}, "bader_charge_e": -1.45, "bader_charges_e": {"C1": -0.57, "H2": -0.01, "H3": -0.01, "N4": -1.22, "H5": 0.35}, "work_function_eV": {"clean": 2.87, "with_it": 3.3}, "d_band_centre_of_the_bonded_atoms_when_clean_eV": 1.44, "largest_move_of_a_slab_atom_Å": 0.6, "wavenumbers_cm-1": "244i 135 164 194 437 466 504 638 698 717 833 1328 2958 3024 3510", "structure_Å": "C1 0.00 0.00 2.14; H2 -0.33 0.83 2.77; H3 0.24 -0.86 2.78; N4 -2.22 -0.75 2.34; H5 -2.26 -0.76 3.35; Hf(s) 0.88 0.28 0.12; Hf(s) -2.02 -0.68 0.46"}}, "notes": ["No barrier was sought between the gas and its adsorbed state."], "run_times": ["a search for a fragment's poses with the learned potential PET-MAD (85 atoms): 113 s on 16 vCPUs (Intel Xeon).", "a search for a step's saddles with the learned potential PET-MAD (85 atoms): 902 s on 16 vCPUs (Intel Xeon).", "rev-vdW-DF2 search for a saddle and its ends in our DFT code, with the learned potential PET-MAD choosing the steps (85 atoms): 853 s on 16 vCPUs (AMD EPYC).", "rev-vdW-DF2 relaxation of a slab in our DFT code (80 atoms): 41 s on 16 vCPUs (AMD EPYC).", "rev-vdW-DF2 single point on a slab in our DFT code, with a search for lower electronic states, 3 runs (80 to 85 atoms): 29 to 478 s each on 16 vCPUs (AMD EPYC).", "r²SCAN+rVV10 single point on a slab in our DFT code, with a search for lower electronic states, 2 runs (80 to 85 atoms): 222 to 399 s each on 16 vCPUs (AMD EPYC, Intel Xeon).", "optB88-vdW single point on a slab in our DFT code, with a search for lower electronic states, 2 runs (80 to 85 atoms): 100 to 164 s each on 16 vCPUs (AMD EPYC, Intel Xeon).", "RPBE single point on a slab in our DFT code, with a search for lower electronic states, 2 runs (80 to 85 atoms): 51 to 55 s each on 16 vCPUs (AMD EPYC).", "searches for saddles and their ends with a learned potential, and not DFT (85 atoms): 14 s on one shared H100.", "rev-vdW-DF2 force constants of an adsorbate by finite differences in our DFT code (85 atoms): 487 s on 16 vCPUs (AMD EPYC)."]}